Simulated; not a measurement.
{"subject": "Diffusion of S in place of Co, with one Co vacancy, along the Σ9 (221)[1-10] symmetric tilt boundary of CoSi2 (fluorite)", "series": ["Vacancies, alone or with a guest, diffusing along the Σ9 (221)[1-10] symmetric tilt boundary of CoSi2 (fluorite), in which the moving element changes", "Diffusion of S in place of Co, with one Co vacancy, along grain boundaries of CoSi2 (fluorite), in which the boundary changes"], "method": "Plane-wave PAW r²SCAN, at a cutoff of 510 eV, with no spin–orbit coupling, zero-point energy, tunnelling or entropy. The periodic cell has 252 sites and one defect, 11.3 Å from its images. Its size is fixed, as are the atoms at its second boundary, 12.5 Å away. The perfect crystal's cell has 96 sites, and meshes that are about as dense. The perfect crystal's lowest form was also relaxed in r²SCAN in a cell of 324 sites. That changes its lowest energy by -0.11 eV in r²SCAN, and the segregation energies count from there. PBEsol and RPBE take r²SCAN's change. The perfect crystal's barriers are still the smaller cell's. A learned potential proposed the defect's forms and the hops between them, some of several atoms at once, within about 4.5 Å of the boundary. An optimiser of ours then relaxed on r²SCAN's forces the forms that might be lowest, and the forms and saddles of the lowest routes, aiming at 0.03 eV/Å, on 4 k-points and with a Gaussian smearing of 0.25 eV. Those runs had no spin. It passed by those of the host's hops that the potential, corrected by the case's DFT results, put about 0.3 eV or more under their route's top. For some lesser hop it found only a path that stays under the route's top, and no saddle. Hops in which atoms pass from site to site in a ring round the cell, or that take an antisite about half its width from the rest of the defect, were left out. Each relaxed hop was traced from end to end, in steps that move no atom by more than about 1 Å, so a short one may have no points but its ends and its top. No frequencies were calculated. Each energy is a single point on 20 k-points, with a search for lower electronic states, extrapolated from a smearing of 0.15 eV. There the program solves a few k-points and interpolates to the rest, and the search's trials take a coarser mesh. The other methods are such single points on r²SCAN's deciding structures, on 20 k-points, scaled to their own volume of CoSi2: PBEsol (390 eV, lengths × 0.9993) and RPBE (390 eV, lengths × 1.0144). Lengths, charges and moments are r²SCAN's. A route is a chain of hops that carries S on without end, at least partly along the named direction, and its migration barrier is its highest point over that defect's lowest form. A guest and its vacancy or extra atom travel together, within about half the cell's width, so routes on which they part are left out. Of the host's atoms only Co was sent from site to site, so forms and routes with antisites weren't sought, though any that turned up count. They could raise or lower the barrier. Each migration barrier counts from the lowest state in its own cell, so where the boundary binds the mover it can have a higher one than the crystal and still carry more.", "known_errors": "In random cases without a gap, a second search, twice as hard and on another potential, changed the easiest direction's value by 0.03 eV on average (2% of the mean value), and by over 0.1 eV in 4 of 32, and the other direction's by 0.02 eV on average (1% of the mean value), and by over 0.1 eV in 3 of 32. In tests, mostly of metals' grain boundaries, a new search in a cell of about twice the area changed the easiest direction's value by 0.15 eV on average (8% of the mean value), and by over 0.1 eV in 7 of 12, and the other direction's by 0.13 eV on average (6% of the mean value), and by over 0.1 eV in 3 of 11. One ordered boundary or interface at 0 K isn't a real one, which is more disordered and has many routes. ", "lab_check": "Too few measurements could be compared to pass or fail our migration barriers in conducting compounds. The mean error of r²SCAN was 1.56 eV for 3 loosely measured activation energies of guests in films of TiN (205% of their size, with all of ours too high). Such measurements disagree widely, and a film may have open gaps between its grains.", "clean_boundary": {"method": "r²SCAN", "crystal": "fluorite", "sigma": 9, "disorientation_deg": 38.94, "energy_J_m2": 0.974, "excess_volume_A": 0.09, "work_of_separation_J_m2": 2.75, "roomiest_hole_radius_A": 2.41, "roomiest_hole_radius_in_the_bulk_A": 2.3, "repeat_in_coincidence_cells": 1, "found_by": "A search of 718 trials on interatomic potentials, ranked by the learned PET-MAD, varied the grains' slide, the boundary's number of atoms and its repeat, at the crystal's composition. r²SCAN relaxed the lowest candidates, and this is the lowest of those that ended soundly, or the simplest that ties with it. Another form lies within 3% of its energy."}, "doubts": ["Some of these results are doubtful; see the notes after them."], "in_the_perfect_crystal": [{"defect": "S in place of Co, with one Co vacancy", "searched": {"PET-MAD": {"starts": 104, "forms": 58, "paths": 226}, "r²SCAN": {"forms": 4, "paths": 3, "further_tops_looked_at": 1}}, "forms": [{"form": "A", "S": {"neighbours_A": {"Si": [2.38, 2.38, 2.48, 2.49, 2.49, 2.49, 2.68, 2.69]}, "next_atom_beyond_those_A": 3.6, "Voronoi_volume_A3": 13.7, "from_the_nearest_Co_site_A": 0.21, "Bader_charge_e": -1.47}, "emptiest_Co_site_before_it_was_emptied": {"neighbours_A": {"Si": [2.3, 2.3, 2.3, 2.3, 2.3, 2.3, 2.3, 2.3]}, "next_atom_beyond_those_A": 3.76, "Voronoi_volume_A3": 10.6}, "nearest_atom_to_that_site_now_A": 1.99, "S_to_that_A": 3.97, "over_the_lowest_form_eV": {"r²SCAN": 0.0}}, {"form": "B", "S": {"neighbours_A": {"Co": [2.28, 2.28], "Si": [2.39, 2.4, 2.64, 2.73]}, "next_atom_beyond_those_A": 2.93, "Voronoi_volume_A3": 15.7, "from_the_nearest_Co_site_A": 1.8, "Bader_charge_e": -0.95}, "antisites": ["S on Si, 2.3 Å from the empty site", "Si on Co, 3.8 Å from the empty site"], "element_of_the_empty_site": "Co", "emptiest_Co_site_before_it_was_emptied": {"neighbours_A": {"Si": [2.3, 2.3, 2.3, 2.3, 2.3, 2.3, 2.3, 2.3]}, "next_atom_beyond_those_A": 3.76, "Voronoi_volume_A3": 10.6}, "nearest_atom_to_that_site_now_A": 0.05, "S_to_that_A": 2.73, "host_atoms_well_off_their_sites": 1, "over_the_lowest_form_eV": {"r²SCAN": 0.58}}, {"form": "C", "S": {"neighbours_A": {"Co": [2.18], "Si": [2.39, 2.43, 2.44, 2.47, 2.49, 2.51, 2.65]}, "next_atom_beyond_those_A": 3.65, "Voronoi_volume_A3": 12.7, "from_the_nearest_Co_site_A": 0.07, "Bader_charge_e": -1.42}, "antisites": ["Co on Si, 2.3 Å from the empty site", "Si on Co, 3.8 Å from the empty site"], "element_of_the_empty_site": "Co", "emptiest_Co_site_before_it_was_emptied": {"neighbours_A": {"Si": [2.3, 2.3, 2.3, 2.3, 2.3, 2.3, 2.3, 2.3]}, "next_atom_beyond_those_A": 3.76, "Voronoi_volume_A3": 10.6}, "nearest_atom_to_that_site_now_A": 0.11, "S_to_that_A": 3.72, "host_atoms_well_off_their_sites": 2, "over_the_lowest_form_eV": {"r²SCAN": 2.02}}], "main_hops": [{"hop": 1, "between_forms": ["C", "A"], "atoms_that_move_A": [["Co", 2.1], ["Si", 1.91]], "Co_at_the_top": {"neighbours_A": {"S": [2.27], "Si": [2.29, 2.3, 2.31, 2.38], "Co": [2.66]}, "next_atom_beyond_those_A": 3.21, "Voronoi_volume_A3": 14.5, "Bader_charge_e": -0.18}, "top_over_its_two_ends_eV": {"r²SCAN": [0.37, 2.39]}, "top_over_the_lowest_form_eV": {"r²SCAN": 2.39}}, {"hop": 2, "between_forms": ["B", "C"], "atoms_that_move_A": [["Co", 2.07], ["S", 1.73]], "S_at_the_top": {"neighbours_A": {"Co": [2.27], "Si": [2.37, 2.37, 2.39, 2.56, 2.62, 2.68, 2.83]}, "next_atom_beyond_those_A": 3.34, "Voronoi_volume_A3": 13.7, "Bader_charge_e": -1.32}, "top_over_its_two_ends_eV": {"r²SCAN": [1.8, 0.37]}, "top_over_the_lowest_form_eV": {"r²SCAN": 2.39}}, {"hop": 3, "between_forms": ["C", "C"], "atoms_that_move_A": [["Si", 1.82], ["Si", 1.82]], "Si_at_the_top": {"neighbours_A": {"Co": [2.21], "Si": [2.33, 2.34, 2.49, 2.5, 2.62, 2.75]}, "next_atom_beyond_those_A": 3.04, "Voronoi_volume_A3": 14.1, "Bader_charge_e": -0.12}, "top_over_its_two_ends_eV": {"r²SCAN": [0.39, 0.39]}, "top_over_the_lowest_form_eV": {"r²SCAN": 2.41}}], "lowest_route_in_any_direction": {"hops_in_a_repeat": 10, "repeat_A": 3.76, "highest_hop": 3, "migration_barrier_eV": {"r²SCAN": 2.41, "PBEsol": 2.35, "RPBE": 2.1}}}], "at_the_boundary": [{"defect": "S in place of Co, with one Co vacancy", "searched": {"PET-MAD": {"starts": 510, "forms": 318, "paths": 501}, "r²SCAN": {"forms": 35, "paths": 25, "further_tops_looked_at": 20}}, "forms": [{"form": "A", "S": {"height_A": 0.18, "neighbours_A": {"Co": [2.12, 2.15], "Si": [2.22]}, "next_atom_beyond_those_A": 2.52, "Voronoi_volume_A3": 15.4, "from_the_nearest_Co_site_A": 2.09, "Bader_charge_e": -0.96}, "antisites": ["S on Si, 3.8 Å from the empty site"], "atoms_between_sites": ["Si", "Si"], "element_of_the_empty_site": "Si", "emptiest_Co_site_before_it_was_emptied": {"height_A": 0.6, "neighbours_A": {"Si": [2.17, 2.23, 2.24, 2.24, 2.27, 2.31, 2.31], "Co": [2.78]}, "next_atom_beyond_those_A": 3.64, "Voronoi_volume_A3": 10.7}, "nearest_atom_to_that_site_now_A": 1.19, "S_to_that_A": 5.58, "host_atoms_well_off_their_sites": 2, "over_the_lowest_form_eV": {"r²SCAN": 0.0}}, {"form": "B", "S": {"height_A": 0.22, "neighbours_A": {"Co": [2.13], "Si": [2.23, 2.47, 2.5]}, "next_atom_beyond_those_A": 2.78, "Voronoi_volume_A3": 15.9, "from_the_nearest_Co_site_A": 2.11, "Bader_charge_e": -1.03}, "antisites": ["S on Si, 2.2 Å from the empty site"], "atoms_between_sites": ["Si", "Si", "Si"], "element_of_the_empty_site": "Co", "emptiest_Co_site_before_it_was_emptied": {"height_A": 0.6, "neighbours_A": {"Si": [2.17, 2.23, 2.24, 2.24, 2.27, 2.31, 2.31], "Co": [2.78]}, "next_atom_beyond_those_A": 3.64, "Voronoi_volume_A3": 10.7}, "nearest_atom_to_that_site_now_A": 0.81, "S_to_that_A": 2.42, "host_atoms_well_off_their_sites": 1, "over_the_lowest_form_eV": {"r²SCAN": 0.53}}, {"form": "C", "S": {"height_A": 1.46, "neighbours_A": {"Si": [2.29, 2.35, 2.4, 2.42, 2.45, 2.67, 2.75, 2.91]}, "next_atom_beyond_those_A": 3.59, "Voronoi_volume_A3": 13.9, "from_the_nearest_Co_site_A": 0.21, "Bader_charge_e": -1.53}, "emptiest_Co_site_before_it_was_emptied": {"height_A": 1.35, "neighbours_A": {"Si": [2.22, 2.22, 2.23, 2.31, 2.31, 2.33, 2.34, 2.48]}, "next_atom_beyond_those_A": 3.55, "Voronoi_volume_A3": 10.7}, "nearest_atom_to_that_site_now_A": 1.79, "S_to_that_A": 3.94, "over_the_lowest_form_eV": {"r²SCAN": 1.32}}, {"form": "D", "S": {"height_A": 0.82, "neighbours_A": {"Si": [2.24, 2.25, 2.26, 2.4]}, "next_atom_beyond_those_A": 2.74, "Voronoi_volume_A3": 16.3, "from_the_nearest_Co_site_A": 0.74}, "emptiest_Co_site_before_it_was_emptied": {"height_A": 0.6, "neighbours_A": {"Si": [2.17, 2.23, 2.24, 2.24, 2.27, 2.31, 2.31], "Co": [2.78]}, "next_atom_beyond_those_A": 3.64, "Voronoi_volume_A3": 10.7}, "nearest_atom_to_that_site_now_A": 1.27, "S_to_that_A": 3.13, "host_atoms_well_off_their_sites": 2, "over_the_lowest_form_eV": {"r²SCAN": 1.32}}, {"form": "E", "S": {"height_A": 0.69, "neighbours_A": {"Si": [2.11, 2.11], "Co": [2.2]}, "next_atom_beyond_those_A": 2.79, "Voronoi_volume_A3": 14.9, "from_the_nearest_Co_site_A": 2.02, "Bader_charge_e": -1.4}, "emptiest_Co_site_before_it_was_emptied": {"height_A": 1.35, "neighbours_A": {"Si": [2.22, 2.22, 2.23, 2.31, 2.31, 2.33, 2.34, 2.48]}, "next_atom_beyond_those_A": 3.55, "Voronoi_volume_A3": 10.7}, "nearest_atom_to_that_site_now_A": 2.01, "S_to_that_A": 2.66, "over_the_lowest_form_eV": {"r²SCAN": 2.15}}, {"form": "F", "S": {"height_A": 0.24, "neighbours_A": {"Co": [2.17], "Si": [2.17, 2.26, 2.3]}, "next_atom_beyond_those_A": 2.77, "Voronoi_volume_A3": 14.6, "from_the_nearest_Co_site_A": 1.08, "Bader_charge_e": -1.39}, "emptiest_Co_site_before_it_was_emptied": {"height_A": 0.6, "neighbours_A": {"Si": [2.17, 2.23, 2.24, 2.24, 2.27, 2.31, 2.31], "Co": [2.78]}, "next_atom_beyond_those_A": 3.64, "Voronoi_volume_A3": 10.7}, "nearest_atom_to_that_site_now_A": 1.49, "S_to_that_A": 4.19, "host_atoms_well_off_their_sites": 1, "over_the_lowest_form_eV": {"r²SCAN": 2.37}}, {"form": "G", "S": {"height_A": 1.51, "neighbours_A": {"Si": [2.26, 2.3, 2.33, 2.38, 2.51, 2.57, 2.67]}, "next_atom_beyond_those_A": 3.01, "Voronoi_volume_A3": 13.3, "from_the_nearest_Co_site_A": 0.38, "Bader_charge_e": -1.63}, "emptiest_Co_site_before_it_was_emptied": {"height_A": 0.6, "neighbours_A": {"Si": [2.17, 2.23, 2.24, 2.24, 2.27, 2.31, 2.31], "Co": [2.78]}, "next_atom_beyond_those_A": 3.64, "Voronoi_volume_A3": 10.7}, "nearest_atom_to_that_site_now_A": 2.0, "S_to_that_A": 4.04, "host_atoms_well_off_their_sites": 1, "over_the_lowest_form_eV": {"r²SCAN": 2.8}}], "main_hops": [{"hop": 1, "between_forms": ["one that isn't listed", "A"], "atoms_that_move_A": [["Co", 2.34], ["Si", 1.1]], "Co_at_the_top": {"height_A": 1.2, "neighbours_A": {"Si": [2.13, 2.15, 2.16]}, "next_atom_beyond_those_A": 2.4, "Voronoi_volume_A3": 13.5, "Bader_charge_e": -0.94}, "top_over_the_lowest_form_eV": {"r²SCAN": 1.72}}, {"hop": 2, "between_forms": ["one that isn't listed", "one that isn't listed"], "atoms_that_move_A": [["Si", 1.82], ["S", 0.84]], "S_at_the_top": {"height_A": 0.75, "neighbours_A": {"Si": [2.2, 2.2, 2.25, 2.31]}, "next_atom_beyond_those_A": 2.9, "Voronoi_volume_A3": 15.4, "Bader_charge_e": -1.63}, "top_over_the_lowest_form_eV": {"r²SCAN": 1.73}}, {"hop": 3, "between_forms": ["B", "D"], "atoms_that_move_A": [["S", 2.17], ["Si", 1.39]], "S_at_the_top": {"height_A": 0.92, "neighbours_A": {"Si": [2.2, 2.32, 2.44, 2.44, 2.75], "Co": [2.66]}, "next_atom_beyond_those_A": 3.16, "Voronoi_volume_A3": 16.0}, "top_over_its_two_ends_eV": {"r²SCAN": [1.24, 0.45]}, "top_over_the_lowest_form_eV": {"r²SCAN": 1.77}}, {"hop": 4, "between_forms": ["F", "E"], "atoms_that_move_A": [["Co", 2.46], ["S", 1.69]], "S_at_the_top": {"height_A": 0.67, "neighbours_A": {"Co": [2.11], "Si": [2.17, 2.22]}, "next_atom_beyond_those_A": 2.47, "Voronoi_volume_A3": 14.1, "Bader_charge_e": -1.36}, "top_over_its_two_ends_eV": {"r²SCAN": [1.05, 1.27]}, "top_over_the_lowest_form_eV": {"r²SCAN": 3.42}}, {"hop": 5, "between_forms": ["G", "C"], "atoms_that_move_A": [["Co", 2.32]], "Co_at_the_top": {"height_A": 0.45, "neighbours_A": {"Si": [2.25, 2.27, 2.31, 2.33, 2.46, 2.59, 2.65], "Co": [2.49, 2.55, 2.6]}, "next_atom_beyond_those_A": 3.13, "Voronoi_volume_A3": 12.0, "Bader_charge_e": -0.32}, "top": "A saddle that converged only to 0.04 eV/Å.", "top_over_its_two_ends_eV": {"r²SCAN": [0.82, 2.3]}, "top_over_the_lowest_form_eV": {"r²SCAN": 3.62}}, {"hop": 6, "between_forms": ["one that isn't listed", "G"], "atoms_that_move_A": [["Co", 2.19]], "Co_at_the_top": {"height_A": 0.94, "neighbours_A": {"Si": [2.13, 2.15, 2.17, 2.2, 2.39, 2.66], "Co": [2.62]}, "next_atom_beyond_those_A": 2.68, "Voronoi_volume_A3": 11.5, "Bader_charge_e": -0.87}, "top_over_the_lowest_form_eV": {"r²SCAN": 3.64}}], "lowest_route_along_[1-10]": {"hops_in_a_repeat": 10, "repeat_A": {"[1-10]": 3.76, "[11-4]": 0.0}, "highest_hop": 3}, "lowest_route_along_[11-4]": {"hops_in_a_repeat": 48, "repeat_A": {"[1-10]": 0.0, "[11-4]": 11.28}, "highest_hop": 6, "migration_barrier_eV": {"r²SCAN": 3.64, "PBEsol": 3.45, "RPBE": 3.1}}}], "result": {"in the perfect crystal": {"migration_barrier_eV": {"r²SCAN": 2.41, "PBEsol": 2.35, "RPBE": 2.1}}, "along [11-4]": {"migration_barrier_eV": {"r²SCAN": 3.64, "PBEsol": 3.45, "RPBE": 3.1}}, "segregation_energy_eV_negative_if_bound": {"r²SCAN": -1.63, "PBEsol": -1.59, "RPBE": -1.45}, "with_the_segregation_energy_counted": {"about": "That difference plus the segregation energy is the change in the activation energy of the flux that this defect carries, while it's dilute and in equilibrium with the perfect crystal. A strongly bound one soon fills its sites, and then gains less. Another defect may carry more."}, "log10_rates": {"about": "The common logarithm of (kT/h) exp(−E/kT), per second, with that migration barrier as E. The prefactor is assumed, and entropies and correlation are left out, so it may be off by a few powers of ten. It's for a defect that is already there.", "at_100_C": {"perfect crystal": {"r²SCAN": -19.7, "PBEsol": -18.8, "RPBE": -15.5, "spread": 4.2}}, "at_400_C": {"perfect crystal": {"r²SCAN": -4.9, "PBEsol": -4.4, "RPBE": -2.6, "spread": 2.3}}}}, "structures": {"of": "S in place of Co, with one Co vacancy, at the boundary, relaxed in r²SCAN", "cell_A": [[11.276, 0.0, 0.0], [0.0, 11.276, 0.0], [0.0, 0.0, 24.9794]], "boundary_at_z_A": 12.49, "symbols": "Si Si Si Si Si Si Si Si Si Si Si Si Si Si Si Si Si Si Si Si Si Si Si Si Si Si Si Si Si Si Co Co Co Co Co Co Co Co Co Co Co Co Si Si Si Si Si Si Si Si Si Si Si Si Si Si Si Si Si Si Si Si Si Si Si Si Si Si Si Si Si Si Si Si Si Si Si Si Si Si Si Si Si Si Si Si Si Si Si Si Si Si Si Si Si Si Si Si Si Si Si Si Si Si Si Si Si Si Si Si Si Si Si Si Si Si Si Si Si Si Si Si Si Si Si Si Si Si Si Si Si Si Si Si Si Si Si Si Si Si Si Si Si Si Si Si Si Si Si Si Si Si Si Si Si Si Si Si Si Si Si Si Si Si Si Si Si Si Si Si Si Si Si Si Si Si Si Si Si Si Co Co Co Co Co Co Co Co Co Co Co Co Co Co Co Co Co Co Co Co Co Co Co Co Co Co Co Co Co Co Co Co Co Co Co Co Co Co Co Co Co Co Co Co Co Co Co Co Co Co Co Co Co Co Co Co Co Co Co Co Co Co Co Co Co Co Co Co Co Co S", "lowest_form_A": [[0.94, 6.16, 0.24], [0.94, 3.66, 0.82], [2.82, 9.24, 1.07], [2.82, 6.86, 1.88], [0.94, 1.26, 1.99], [0.94, 6.9, 22.99], [2.82, 1.22, 23.1], [2.82, 3.6, 23.9], [0.94, 9.29, 24.16], [0.94, 0.52, 24.74], [4.7, 6.16, 0.24], [4.7, 3.66, 0.82], [6.58, 9.24, 1.07], [6.58, 6.86, 1.88], [4.7, 1.26, 1.99], [4.7, 6.9, 22.99], [6.58, 1.22, 23.1], [6.58, 3.6, 23.9], [4.7, 9.29, 24.16], [4.7, 0.52, 24.74], [8.46, 6.16, 0.24], [8.46, 3.66, 0.82], [10.34, 9.24, 1.07], [10.34, 6.86, 1.88], [8.46, 1.26, 1.99], [8.46, 6.9, 22.99], [10.34, 1.22, 23.1], [10.34, 3.6, 23.9], [8.46, 9.29, 24.16], [8.46, 0.52, 24.74], [2.82, 4.99, 0.6], [0.94, 8.1, 1.35], [0.94, 2.46, 23.63], [2.82, 10.62, 24.38], [6.58, 4.99, 0.6], [4.7, 8.1, 1.35], [4.7, 2.46, 23.63], [6.58, 10.62, 24.38], [10.34, 4.99, 0.6], [8.46, 8.1, 1.35], [8.46, 2.46, 23.63], [10.34, 10.62, 24.38], [0.94, 9.99, 2.7], [2.83, 4.38, 2.75], [2.83, 1.88, 3.58], [0.95, 7.5, 3.61], [2.83, 10.68, 4.4], [0.95, 5.0, 4.51], [0.96, 2.52, 5.35], [2.84, 8.16, 5.35], [0.96, 0.01, 6.2], [2.85, 5.61, 6.27], [0.97, 8.77, 7.07], [2.85, 3.11, 7.17], [2.84, 0.65, 7.98], [0.97, 6.27, 8.01], [2.83, 9.4, 8.81], [0.98, 3.73, 8.93], [0.98, 1.24, 9.76], [2.86, 6.93, 9.73], [2.87, 4.45, 10.48], [1.02, 9.99, 10.54], [0.98, 7.62, 11.37], [2.77, 1.97, 11.72], [2.84, 10.66, 12.29], [2.83, 5.04, 12.74], [2.8, 7.55, 13.28], [0.95, 1.95, 13.65], [0.93, 4.34, 14.34], [2.78, 10.0, 14.52], [2.85, 1.25, 15.24], [0.93, 6.86, 15.18], [0.92, 9.35, 16.08], [2.82, 3.74, 16.09], [0.94, 0.61, 16.98], [2.81, 6.24, 16.98], [2.81, 8.72, 17.83], [0.93, 3.11, 17.87], [2.81, 11.25, 18.72], [0.93, 5.62, 18.73], [2.82, 2.51, 19.6], [0.93, 8.14, 19.63], [0.93, 10.63, 20.48], [2.81, 5.01, 20.57], [0.94, 1.86, 21.36], [2.82, 7.5, 21.4], [2.81, 10.01, 22.23], [0.94, 4.34, 22.26], [4.7, 9.99, 2.71], [6.58, 4.39, 2.76], [6.58, 1.88, 3.58], [4.71, 7.5, 3.62], [6.59, 10.68, 4.41], [4.72, 5.0, 4.52], [4.72, 2.53, 5.35], [6.59, 8.16, 5.4], [4.72, 0.01, 6.24], [6.6, 5.66, 6.29], [4.72, 8.79, 7.08], [6.6, 3.1, 7.19], [6.61, 0.64, 7.98], [4.73, 6.27, 8.05], [6.61, 9.45, 8.92], [4.75, 3.78, 8.95], [4.72, 1.24, 9.74], [6.61, 7.01, 9.8], [6.62, 4.42, 10.48], [4.67, 9.99, 10.54], [4.78, 7.7, 11.46], [6.58, 1.93, 11.76], [5.41, 11.12, 12.41], [6.54, 5.03, 12.72], [6.58, 7.55, 13.34], [4.68, 1.94, 13.48], [4.7, 4.36, 14.36], [6.57, 9.92, 14.3], [6.54, 1.24, 15.23], [4.7, 6.86, 15.22], [4.7, 9.36, 16.05], [6.57, 3.74, 16.08], [4.69, 0.59, 16.92], [6.57, 6.25, 16.98], [6.57, 8.73, 17.83], [4.69, 3.12, 17.89], [6.57, 11.24, 18.72], [4.7, 5.62, 18.74], [6.57, 2.51, 19.6], [4.69, 8.14, 19.62], [4.69, 10.63, 20.47], [6.57, 5.02, 20.57], [4.69, 1.86, 21.37], [6.58, 7.5, 21.4], [6.57, 10.01, 22.23], [4.7, 4.35, 22.27], [8.46, 9.99, 2.71], [10.34, 4.38, 2.75], [10.34, 1.88, 3.58], [8.47, 7.51, 3.62], [10.35, 10.68, 4.41], [8.46, 5.0, 4.52], [8.47, 2.53, 5.35], [10.35, 8.17, 5.35], [8.48, 0.01, 6.23], [10.35, 5.61, 6.27], [8.48, 8.79, 7.09], [10.35, 3.11, 7.17], [10.37, 0.65, 7.98], [8.48, 6.28, 8.03], [10.4, 9.41, 8.82], [8.47, 3.78, 8.94], [8.5, 1.23, 9.76], [10.37, 6.94, 9.73], [10.36, 4.48, 10.45], [8.5, 9.99, 10.52], [8.44, 7.68, 11.46], [10.48, 2.16, 11.73], [7.86, 11.11, 12.45], [10.3, 5.0, 12.72], [10.32, 7.48, 13.28], [8.45, 1.92, 13.52], [8.43, 4.34, 14.36], [10.33, 10.08, 14.47], [10.3, 1.22, 15.24], [8.44, 6.85, 15.2], [8.43, 9.37, 16.07], [10.32, 3.74, 16.09], [8.43, 0.6, 16.95], [10.32, 6.26, 16.95], [10.32, 8.73, 17.8], [8.44, 3.12, 17.88], [10.33, 11.24, 18.72], [8.45, 5.62, 18.74], [10.33, 2.51, 19.6], [8.45, 8.14, 19.63], [8.45, 10.63, 20.48], [10.33, 5.02, 20.56], [8.45, 1.86, 21.37], [10.33, 7.5, 21.39], [10.33, 10.01, 22.23], [8.46, 4.34, 22.26], [2.82, 0.01, 2.1], [0.94, 3.14, 3.1], [2.83, 6.26, 4.08], [0.95, 9.42, 4.87], [2.84, 1.27, 5.77], [0.96, 4.34, 6.74], [2.86, 7.51, 7.55], [0.97, 10.67, 8.4], [2.89, 2.47, 9.48], [0.98, 5.66, 10.23], [2.86, 8.8, 11.09], [0.92, 6.2, 13.03], [2.84, 3.1, 13.84], [0.96, 11.28, 14.79], [2.81, 8.09, 15.57], [0.92, 4.98, 16.52], [2.83, 1.86, 17.4], [0.93, 9.98, 18.27], [2.81, 6.87, 19.2], [0.94, 3.77, 20.09], [2.81, 0.62, 20.91], [0.94, 8.77, 21.87], [2.82, 5.64, 22.87], [6.58, 0.01, 2.1], [4.71, 3.14, 3.11], [6.59, 6.28, 4.09], [4.71, 9.43, 4.88], [6.6, 1.26, 5.78], [4.74, 4.36, 6.76], [6.6, 7.57, 7.64], [4.72, 10.67, 8.45], [6.62, 2.41, 9.56], [4.77, 5.71, 10.33], [6.6, 9.14, 11.48], [4.7, 6.24, 13.08], [6.57, 3.07, 13.8], [4.7, 11.22, 14.56], [6.57, 8.11, 15.59], [4.7, 4.98, 16.55], [6.56, 1.85, 17.39], [4.69, 9.99, 18.24], [6.57, 6.88, 19.21], [4.7, 3.77, 20.1], [6.57, 0.62, 20.9], [4.69, 8.77, 21.86], [6.58, 5.64, 22.87], [10.34, 0.01, 2.1], [8.46, 3.14, 3.1], [10.34, 6.26, 4.08], [8.47, 9.43, 4.88], [10.35, 1.27, 5.77], [8.46, 4.36, 6.75], [10.36, 7.52, 7.56], [8.5, 10.67, 8.45], [10.33, 2.47, 9.49], [8.45, 5.72, 10.29], [10.36, 8.81, 11.09], [12.24, 0.57, 11.93], [8.42, 6.2, 13.05], [10.3, 3.06, 13.84], [8.38, 11.24, 14.68], [10.32, 8.14, 15.5], [8.44, 4.99, 16.54], [10.32, 1.85, 17.4], [8.45, 9.99, 18.27], [10.33, 6.88, 19.19], [8.45, 3.77, 20.1], [10.33, 0.62, 20.91], [8.46, 8.77, 21.87], [10.34, 5.64, 22.86], [-0.69, -0.75, 12.31]], "top_of_the_easiest_route_A": [[0.94, 6.16, 0.24], [0.94, 3.66, 0.82], [2.82, 9.24, 1.07], [2.82, 6.86, 1.88], [0.94, 1.26, 1.99], [0.94, 6.9, 22.99], [2.82, 1.22, 23.1], [2.82, 3.6, 23.9], [0.94, 9.29, 24.16], [0.94, 0.52, 24.74], [4.7, 6.16, 0.24], [4.7, 3.66, 0.82], [6.58, 9.24, 1.07], [6.58, 6.86, 1.88], [4.7, 1.26, 1.99], [4.7, 6.9, 22.99], [6.58, 1.22, 23.1], [6.58, 3.6, 23.9], [4.7, 9.29, 24.16], [4.7, 0.52, 24.74], [8.46, 6.16, 0.24], [8.46, 3.66, 0.82], [10.34, 9.24, 1.07], [10.34, 6.86, 1.88], [8.46, 1.26, 1.99], [8.46, 6.9, 22.99], [10.34, 1.22, 23.1], [10.34, 3.6, 23.9], [8.46, 9.29, 24.16], [8.46, 0.52, 24.74], [2.82, 4.99, 0.6], [0.94, 8.1, 1.35], [0.94, 2.46, 23.63], [2.82, 10.62, 24.38], [6.58, 4.99, 0.6], [4.7, 8.1, 1.35], [4.7, 2.46, 23.63], [6.58, 10.62, 24.38], [10.34, 4.99, 0.6], [8.46, 8.1, 1.35], [8.46, 2.46, 23.63], [10.34, 10.62, 24.38], [0.94, 9.99, 2.71], [2.83, 4.4, 2.76], [2.82, 1.89, 3.57], [0.95, 7.53, 3.62], [2.83, 10.7, 4.4], [0.95, 5.03, 4.5], [0.95, 2.58, 5.35], [2.84, 8.19, 5.36], [0.96, 0.05, 6.24], [2.85, 5.68, 6.29], [0.96, 8.85, 7.09], [2.84, 3.17, 7.15], [2.85, 0.72, 7.96], [0.96, 6.35, 8.01], [2.85, 9.48, 8.82], [0.96, 3.88, 8.91], [0.98, 1.35, 9.72], [2.86, 7.08, 9.79], [2.83, 4.61, 10.42], [1.03, 10.05, 10.58], [0.97, 7.74, 11.5], [2.67, 2.48, 11.72], [4.74, 10.02, 12.75], [2.81, 4.94, 12.75], [2.81, 7.5, 13.34], [0.95, 1.88, 13.51], [0.96, 4.31, 14.37], [2.74, 9.89, 14.33], [2.79, 1.1, 15.21], [0.92, 6.82, 15.2], [0.9, 9.33, 16.05], [2.81, 3.69, 16.11], [0.91, 0.53, 16.89], [2.82, 6.2, 16.99], [2.79, 8.69, 17.84], [0.92, 3.06, 17.87], [2.8, 11.21, 18.72], [0.93, 5.6, 18.74], [2.8, 2.48, 19.59], [0.93, 8.11, 19.63], [0.93, 10.61, 20.48], [2.81, 4.99, 20.57], [0.93, 1.84, 21.37], [2.82, 7.49, 21.4], [2.81, 10.0, 22.24], [0.94, 4.34, 22.25], [4.7, 9.99, 2.7], [6.59, 4.4, 2.76], [6.59, 1.89, 3.57], [4.71, 7.52, 3.61], [6.6, 10.7, 4.4], [4.72, 5.02, 4.51], [4.73, 2.56, 5.35], [6.6, 8.19, 5.37], [4.73, 0.05, 6.16], [6.61, 5.68, 6.29], [4.73, 8.82, 7.04], [6.62, 3.13, 7.2], [6.66, 0.68, 7.96], [4.73, 6.33, 8.02], [6.66, 9.47, 8.83], [4.76, 3.82, 8.94], [4.7, 1.3, 9.64], [6.6, 7.05, 9.8], [6.61, 4.47, 10.48], [4.74, 9.91, 10.31], [4.72, 7.6, 11.49], [6.61, 1.86, 11.76], [7.18, 10.94, 12.44], [6.57, 4.96, 12.75], [6.55, 7.47, 13.36], [4.7, 1.8, 13.58], [4.71, 4.26, 14.37], [6.56, 9.91, 14.55], [6.55, 1.16, 15.24], [4.68, 6.79, 15.23], [4.65, 9.27, 16.16], [6.58, 3.68, 16.07], [4.68, 0.54, 16.97], [6.57, 6.18, 17.0], [6.57, 8.69, 17.85], [4.68, 3.05, 17.88], [6.57, 11.21, 18.73], [4.69, 5.59, 18.74], [6.57, 2.48, 19.59], [4.69, 8.1, 19.65], [4.69, 10.62, 20.5], [6.57, 4.98, 20.57], [4.69, 1.83, 21.37], [6.58, 7.49, 21.4], [6.57, 10.0, 22.24], [4.7, 4.34, 22.25], [8.46, 9.99, 2.71], [10.34, 4.41, 2.76], [10.34, 1.89, 3.58], [8.47, 7.53, 3.62], [10.35, 10.7, 4.41], [8.47, 5.02, 4.52], [8.49, 2.57, 5.36], [10.36, 8.19, 5.39], [8.49, 0.04, 6.24], [10.35, 5.7, 6.3], [8.49, 8.84, 7.08], [10.37, 3.16, 7.17], [10.36, 0.71, 8.0], [8.49, 6.32, 8.05], [10.39, 9.49, 8.95], [8.49, 3.8, 8.98], [8.6, 1.23, 9.93], [10.34, 7.1, 9.84], [10.38, 4.57, 10.48], [8.46, 10.02, 10.59], [8.44, 7.73, 11.51], [10.5, 2.05, 11.72], [11.46, 11.07, 12.41], [10.33, 5.0, 12.76], [10.33, 7.51, 13.31], [8.54, 1.86, 13.47], [8.46, 4.29, 14.34], [10.22, 9.91, 14.11], [10.3, 1.14, 15.2], [8.45, 6.81, 15.21], [8.47, 9.32, 16.07], [10.33, 3.7, 16.1], [8.44, 0.54, 16.89], [10.32, 6.22, 16.96], [10.33, 8.7, 17.81], [8.44, 3.07, 17.87], [10.32, 11.21, 18.72], [8.45, 5.59, 18.73], [10.33, 2.48, 19.58], [8.45, 8.12, 19.62], [8.45, 10.61, 20.47], [10.33, 5.0, 20.56], [8.45, 1.84, 21.37], [10.33, 7.49, 21.38], [10.33, 10.0, 22.24], [8.46, 4.34, 22.25], [2.82, 0.01, 2.09], [0.94, 3.15, 3.1], [2.83, 6.29, 4.08], [0.96, 9.46, 4.89], [2.84, 1.31, 5.77], [0.96, 4.43, 6.72], [2.85, 7.6, 7.6], [0.99, 10.74, 8.49], [2.84, 2.58, 9.46], [0.96, 5.85, 10.24], [2.94, 8.97, 11.31], [0.95, 6.18, 13.04], [2.84, 2.98, 13.87], [0.89, 11.14, 14.57], [2.8, 8.05, 15.6], [0.93, 4.95, 16.54], [2.79, 1.79, 17.37], [0.92, 9.96, 18.26], [2.81, 6.84, 19.21], [0.93, 3.74, 20.08], [2.81, 0.6, 20.91], [0.94, 8.76, 21.86], [2.82, 5.63, 22.87], [6.58, 0.01, 2.09], [4.7, 3.15, 3.1], [6.6, 6.29, 4.08], [4.72, 9.45, 4.85], [6.61, 1.31, 5.76], [4.74, 4.4, 6.74], [6.62, 7.59, 7.6], [4.76, 10.72, 8.35], [6.63, 2.42, 9.57], [4.75, 5.75, 10.24], [6.46, 9.04, 11.38], [4.68, 6.13, 13.09], [6.59, 2.97, 13.79], [4.67, 11.09, 14.73], [6.56, 8.04, 15.62], [4.7, 4.92, 16.54], [6.57, 1.8, 17.39], [4.68, 9.95, 18.31], [6.57, 6.84, 19.22], [4.69, 3.73, 20.09], [6.57, 0.6, 20.91], [4.7, 8.76, 21.88], [6.58, 5.63, 22.87], [10.34, 0.01, 2.1], [8.47, 3.15, 3.11], [10.34, 6.3, 4.09], [8.48, 9.46, 4.88], [10.36, 1.3, 5.78], [8.48, 4.4, 6.77], [10.36, 7.62, 7.64], [8.49, 10.7, 8.47], [10.4, 2.56, 9.49], [8.46, 5.79, 10.29], [10.34, 9.05, 11.41], [9.27, 0.21, 12.04], [8.44, 6.18, 13.06], [10.36, 3.07, 13.87], [8.38, 11.15, 14.56], [10.32, 8.1, 15.54], [8.45, 4.94, 16.53], [10.31, 1.79, 17.37], [8.45, 9.96, 18.26], [10.33, 6.86, 19.19], [8.45, 3.74, 20.09], [10.33, 0.6, 20.91], [8.45, 8.76, 21.86], [10.34, 5.63, 22.86], [3.65, 0.25, 11.57]]}, "notes_on_the_results": {"doubts": ["For S in place of Co, with one Co vacancy, at the boundary: its lowest form has an atom on another element's site, and might come apart. Such forms weren't sought systematically, so other cells may have one that was missed. In r²SCAN, at the relaxations' settings, it lies 0.22 eV under the lowest relaxed form with none, from which its barriers would be that much lower.", "For S in place of Co, with one Co vacancy, at the boundary: its route along [1-10] passes a form with an atom on another element's site, and such routes weren't sought systematically.", "For S in place of Co, with one Co vacancy, at the boundary: its route along [11-4] passes a form with an atom on another element's site, and such routes weren't sought systematically.", "For S in place of Co, with one Co vacancy, in the perfect crystal: its route in any direction passes a form with an atom on another element's site, and such routes weren't sought systematically."]}, "run_times": ["search for forms and paths on the learned potential PET-MAD (251 atoms): 24,787 s on 16 vCPUs (AMD EPYC).", "r²SCAN relaxations of forms, paths and saddles in the DFT code, 18 runs (251 atoms): 19 to 366 s each on one H100.", "force constants on the learned potential PET-MAD, from which DFT's optimiser starts, 17 runs (251 atoms): 83 to 938 s each on 8 vCPUs (AMD EPYC, Intel Xeon).", "search for forms and paths on the learned potential PET-MAD, 15 runs (95 to 251 atoms): 4 to 5,658 s each on 8 vCPUs (AMD EPYC, Intel Xeon).", "r²SCAN single point, with a search for lower electronic states, in the DFT code, 15 runs (251 to 324 atoms): 66 to 114 s each on one H100.", "PBEsol stresses of the perfect crystal, for its lattice, in the DFT code (3 atoms): 6 s on 16 vCPUs (AMD EPYC).", "PBEsol single point, with a search for lower electronic states, in the DFT code, 5 runs (251 atoms): 33 to 46 s each on one H100.", "RPBE stresses of the perfect crystal, for its lattice, in the DFT code (3 atoms): 6 s on 16 vCPUs (AMD EPYC).", "RPBE single point, with a search for lower electronic states, in the DFT code, 6 runs (251 to 252 atoms): 33 to 42 s each on one H100.", "r²SCAN single point, with a search for lower electronic states, in the DFT code (252 atoms): 60 s on one H200.", "PBEsol single point, with a search for lower electronic states, in the DFT code (252 atoms): 29 s on one H200.", "r²SCAN relaxations of forms, paths and saddles in the DFT code, 10 runs (95 atoms): 90 to 1,201 s each on 8 vCPUs (AMD EPYC, Intel Xeon).", "r²SCAN single point, with a search for lower electronic states, in the DFT code, 8 runs (95 to 96 atoms): 340 to 913 s each on 8 vCPUs (AMD EPYC, Intel Xeon).", "PBEsol single point, with a search for lower electronic states, in the DFT code, 4 runs (95 to 96 atoms): 149 to 361 s each on 8 vCPUs (AMD EPYC, Intel Xeon).", "RPBE single point, with a search for lower electronic states, in the DFT code, 4 runs (95 to 96 atoms): 137 to 391 s each on 8 vCPUs (AMD EPYC).", "r²SCAN relaxation (95 atoms): 61 s on 8 vCPUs (AMD EPYC).", "r²SCAN relaxation (323 atoms): 16 s on one H100."]}